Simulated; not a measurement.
{"material": "amorphous SiO₂/largely crystalline HfO₂ with an oxide layer of Ga", "family": "dipole layers between amorphous silica and largely crystalline hafnia", "design": {"dopant": "Ga", "codopant": null, "share": 50}, "added_cations_1e14_per_cm2": {"Ga": 7.26}, "method": "Learned potentials made this structure. NEP89 quenched the two films, and PET-MAD relaxed them, and then, with every mass set to 25 u, melted the middle of the stack at 5000 K, held it at 3200 K for 4.5 ps, cooled it to 1400 K in 9 ps and then to 100 K, and relaxed it. r²SCAN at 500 eV (PAW, Γ point, dipole correction) then relaxed it for up to 12 steps, towards 0.12 eV/Å. Atoms tagged 0 stayed where the potentials put them, and those tagged 2 moved as one body. The undoped stacks' and crystalline oxides' values were calculated beforehand in the DFT code, with the same PAW files. A threshold shift is the vacuum step of a blank, which is the same stack with a layer of HfO₂, less this stack's.", "check_against_measurements": "This method missed its check: for six elements, differences between mean shifts were 0.32 V off, where 0.25 was allowed and predicting no change gives 0.44. That supports a large change's direction, and not its size. The other quantities are unchecked. No measured shift was compared for Ga.", "limits": "There is no silicon channel, gate metal or fixed charge, and the layer was put at the interface by hand. The potentials have no explicit long-range electrostatics. PET-MAD's energies favour large dipoles more than r²SCAN's do, so it probably exaggerates differences between layers. The slab's free faces can set its gap. The melt's height is fixed by an assumed volume for each oxide, which the added thickness mostly repeats.", "note": "This is one small glass. Its step scatters from glass to glass by 0.6 to 1.2 V, depending on the layer, so only the mean of many is a prediction. A state's shares are as the DFT code divides it among the atoms, and another division would give other shares.", "zero_of_the_shifts": "The blank only adds HfO₂ to HfO₂, which should shift nothing, yet its vacuum step lies 0.26 ± 0.05 V from that of the stack with no layer, for an unknown cause. So the zero of these shifts is unsure by about that much, and those from the blank were mostly more negative than the measured ones.", "threshold_shift_of_all_cells_V": {"mean": 0.137, "standard_error": 0.067, "cells": 128, "mean_from_the_stack_with_no_layer": 0.402}, "r2SCAN": {"vacuum_step_hafnia_less_silica_eV": -1.811, "slab_gap_eV": 4.275, "highest_filled_state_shares": {"O": 0.94, "Si": 0.0, "Hf": 0.05, "Ga": 0.01}, "lowest_empty_state_shares": {"O": 0.57, "Si": 0.04, "Hf": 0.2, "Ga": 0.2}, "threshold_shift_V": 0.396, "largest_force_left_eV_per_angstrom": 0.102, "dopants": {"Ga": {"effective_coordination_number": 3.86, "oxygen_bond_angstrom": 1.835, "share_of_its_oxygens_on_Si": 0.55, "share_of_its_oxygens_on_Hf": 0.32}}, "Si_O_Si_bridges": 40, "oxygens_on_one_Si": 16, "O_O_bonds": 0}, "structure_from_the_learned_potentials": {"cell_angstrom": [10.5, 10.5, 28.0], "elements": "O O O O O Si Si O Si Si Si O Si Si O O O Si O Si Si O O Si Si Si O O O O O Si O O O O O O O O Si O O O Si O O O O O O O O Si O O O Si Si O Si Si Si O Si O Si O O O O O Hf O O O Hf O Hf O O O O O O O Hf O O O Hf Hf O O O O Hf O O O O O O Hf Hf O Hf O Hf O O Hf O O Hf Hf O O Hf O Hf O Hf O Hf O Hf O O Hf O Hf O O Hf O O O O O O O Hf Hf O O O Ga O Ga O O O Ga O Ga Ga Ga Ga O O O O Ga", "tags": "10101100000011110010110100110001001100111010000101011100101101001011011021122222121211221221222121211111111222211122211221121112221212122121121111111111111111111111", "positions_angstrom": [[8.592, 6.164, 12.009], [6.463, 9.793, 5.001], [9.034, 9.225, 15.578], [7.145, 3.904, 5.382], [9.215, 6.985, 16.923], [9.385, 0.745, 8.776], [5.062, 9.721, 5.839], [4.737, 3.018, 5.925], [2.286, 0.317, 5.919], [1.471, 7.931, 7.188], [6.609, 5.971, 8.274], [3.157, 4.156, 7.655], [1.864, 4.979, 13.8], [8.634, 5.878, 10.386], [1.326, 8.164, 8.759], [4.042, 7.682, 17.349], [5.326, 6.929, 7.9], [5.747, 4.28, 6.117], [9.789, 6.757, 9.695], [3.699, 2.698, 7.115], [0.283, 9.82, 11.096], [5.552, 3.454, 10.381], [3.79, 0.089, 5.283], [8.872, 7.615, 15.404], [8.681, 3.822, 5.95], [6.807, 9.943, 8.269], [10.009, 10.049, 9.661], [6.288, 7.977, 11.932], [4.597, 8.189, 5.73], [6.177, 4.528, 7.668], [0.676, 4.201, 8.294], [4.266, 2.616, 9.864], [8.748, 3.639, 7.57], [8.982, 10.395, 5.062], [0.788, 5.242, 12.652], [7.104, 6.028, 9.825], [1.889, 9.407, 6.631], [8.011, 6.479, 7.554], [9.885, 2.119, 9.464], [7.748, 0.706, 8.743], [2.148, 4.503, 8.944], [4.516, 2.015, 8.334], [9.944, 7.084, 14.359], [9.978, 0.842, 7.278], [9.97, 1.032, 5.662], [5.452, 10.163, 7.378], [8.366, 7.775, 5.239], [2.865, 3.497, 10.002], [2.732, 6.909, 6.936], [0.693, 8.21, 11.225], [0.962, 0.732, 5.055], [4.272, 9.471, 11.372], [4.018, 1.414, 10.883], [0.838, 7.197, 9.945], [9.45, 2.54, 5.303], [2.49, 1.681, 6.792], [6.669, 0.09, 11.923], [7.912, 9.303, 5.58], [5.906, 9.346, 11.222], [6.342, 9.222, 9.634], [9.066, 6.73, 6.294], [8.383, 0.135, 15.916], [4.341, 6.862, 6.59], [4.889, 5.607, 5.685], [3.256, 0.212, 11.643], [9.337, 5.275, 5.612], [9.753, 3.6, 8.841], [3.144, 0.641, 13.2], [0.046, 7.358, 6.624], [1.874, 5.908, 9.776], [9.097, 4.361, 10.114], [7.828, 9.237, 7.214], [9.635, 9.28, 21.459], [1.544, 5.714, 18.888], [4.068, 1.756, 15.491], [0.248, 0.53, 21.179], [6.967, 7.53, 22.55], [5.816, 2.28, 22.989], [4.376, 2.278, 21.469], [3.007, 9.272, 22.931], [9.373, 9.263, 19.225], [0.563, 5.78, 22.995], [1.58, 3.799, 17.218], [5.816, 5.783, 22.989], [4.801, 3.404, 13.283], [9.456, 2.139, 19.32], [6.968, 4.031, 22.555], [3.006, 5.775, 22.943], [4.167, 9.221, 19.382], [0.249, 4.028, 21.182], [9.633, 2.28, 21.462], [2.558, 7.62, 18.869], [2.97, 0.528, 20.984], [5.496, 4.028, 21.173], [3.007, 2.27, 22.948], [3.088, 9.1, 15.144], [9.634, 5.78, 21.458], [4.141, 2.262, 19.25], [0.564, 2.277, 22.999], [3.176, 5.982, 13.574], [4.7, 6.027, 15.577], [4.347, 0.316, 17.416], [4.274, 3.999, 17.351], [5.345, 2.312, 17.14], [0.458, 5.575, 17.148], [8.284, 1.036, 14.559], [2.927, 7.225, 15.546], [5.497, 7.526, 21.164], [4.379, 5.776, 21.468], [2.973, 7.516, 20.983], [8.255, 2.284, 22.927], [8.33, 7.606, 18.819], [6.309, 5.265, 12.972], [4.118, 5.785, 19.268], [1.716, 7.525, 22.568], [1.714, 4.025, 22.575], [8.224, 4.03, 20.97], [1.757, 0.845, 16.989], [5.242, 5.844, 17.552], [8.223, 0.534, 20.97], [6.964, 0.531, 22.552], [9.198, 5.808, 19.314], [2.788, 0.484, 18.894], [8.255, 9.281, 22.92], [2.843, 3.939, 18.858], [1.597, 2.202, 19.214], [8.139, 0.494, 18.846], [2.971, 4.018, 20.991], [0.565, 9.278, 22.996], [4.38, 9.276, 21.461], [9.29, 0.916, 17.041], [1.716, 0.526, 22.57], [1.675, 9.346, 19.003], [0.252, 7.531, 21.174], [8.247, 3.89, 18.856], [5.816, 9.28, 22.982], [8.256, 5.784, 22.922], [1.568, 7.362, 17.026], [8.226, 7.528, 20.967], [6.875, 9.431, 19.262], [6.778, 4.831, 18.103], [5.494, 0.53, 21.167], [0.367, 2.233, 17.65], [5.532, 9.175, 17.874], [6.607, 7.425, 17.734], [9.769, 10.41, 12.224], [6.576, 2.972, 15.785], [3.497, 2.282, 13.824], [7.398, 7.306, 14.774], [9.701, 5.524, 13.427], [9.123, 4.27, 14.583], [6.95, 2.14, 18.534], [9.609, 3.926, 17.397], [4.786, 5.132, 13.971], [2.141, 3.432, 14.006], [3.096, 0.247, 15.833], [7.883, 2.994, 14.542], [8.192, 0.747, 12.601], [7.139, 6.912, 13.015], [7.641, 2.607, 12.683], [1.46, 5.63, 15.29], [7.018, 10.418, 16.831], [1.744, 0.038, 11.079], [6.196, 3.553, 12.04]]}, "structure_after_r2SCAN": {"cell_angstrom": [10.5, 10.5, 28.0], "elements": "O O O O O Si Si O Si Si Si O Si Si O O O Si O Si Si O O Si Si Si O O O O O Si O O O O O O O O Si O O O Si O O O O O O O O Si O O O Si Si O Si Si Si O Si O Si O O O O O Hf O O O Hf O Hf O O O O O O O Hf O O O Hf Hf O O O O Hf O O O O O O Hf Hf O Hf O Hf O O Hf O O Hf Hf O O Hf O Hf O Hf O Hf O Hf O O Hf O Hf O O Hf O O O O O O O Hf Hf O O O Ga O Ga O O O Ga O Ga Ga Ga Ga O O O O Ga", "tags": "10101100000011110010110100110001001100111010000101011100101101001011011021122222121211221221222121211111111222211122211221121112221212122121121111111111111111111111", "positions_angstrom": [[8.639, 6.006, 11.94], [6.463, 9.793, 5.001], [8.969, 8.771, 15.42], [7.145, 3.904, 5.382], [9.368, 6.466, 16.707], [9.383, 0.71, 8.768], [5.062, 9.721, 5.839], [4.737, 3.018, 5.925], [2.286, 0.317, 5.919], [1.471, 7.931, 7.188], [6.609, 5.971, 8.274], [3.157, 4.156, 7.655], [1.846, 4.433, 13.731], [8.645, 5.79, 10.322], [1.333, 8.13, 8.763], [4.215, 7.0, 17.166], [5.326, 6.929, 7.9], [5.747, 4.28, 6.117], [9.807, 6.647, 9.616], [3.699, 2.698, 7.115], [0.27, 9.689, 11.032], [5.584, 3.265, 10.348], [3.79, 0.089, 5.283], [8.981, 7.154, 15.228], [8.681, 3.822, 5.95], [6.807, 9.943, 8.269], [9.985, 9.974, 9.613], [6.349, 7.95, 12.003], [4.597, 8.189, 5.73], [6.177, 4.528, 7.668], [0.676, 4.201, 8.294], [4.24, 2.518, 9.879], [8.748, 3.639, 7.57], [8.982, 10.395, 5.062], [0.757, 4.606, 12.576], [7.106, 6.005, 9.819], [1.889, 9.407, 6.631], [8.011, 6.479, 7.554], [9.929, 2.069, 9.448], [7.741, 0.706, 8.755], [2.159, 4.46, 8.947], [4.516, 2.015, 8.334], [10.11, 6.812, 14.159], [9.978, 0.842, 7.278], [9.97, 1.032, 5.662], [5.452, 10.163, 7.378], [8.366, 7.775, 5.239], [2.873, 3.446, 10.001], [2.732, 6.909, 6.936], [0.652, 8.085, 11.198], [0.962, 0.732, 5.055], [4.289, 9.316, 11.178], [3.925, 1.326, 10.913], [0.84, 7.114, 9.903], [9.45, 2.54, 5.303], [2.49, 1.681, 6.792], [6.614, 0.042, 11.843], [7.912, 9.303, 5.58], [5.932, 9.232, 11.165], [6.424, 9.12, 9.6], [9.066, 6.73, 6.294], [8.419, -0.281, 15.742], [4.341, 6.862, 6.59], [4.889, 5.607, 5.685], [3.249, 0.002, 11.558], [9.337, 5.275, 5.612], [9.77, 3.546, 8.818], [3.194, 0.233, 13.172], [0.046, 7.358, 6.624], [1.904, 5.861, 9.779], [9.059, 4.264, 10.08], [7.828, 9.237, 7.214], [9.948, 8.58, 21.228], [1.848, 5.043, 18.81], [4.332, 1.168, 15.351], [0.561, -0.17, 20.949], [7.279, 6.829, 22.319], [6.128, 1.58, 22.758], [4.689, 1.578, 21.239], [3.32, 8.571, 22.701], [9.553, 8.552, 18.989], [0.876, 5.08, 22.764], [1.747, 3.226, 17.09], [6.129, 5.083, 22.758], [5.05, 2.977, 13.273], [9.726, 1.478, 19.121], [7.28, 3.33, 22.324], [3.319, 5.074, 22.712], [4.424, 8.54, 19.167], [0.561, 3.328, 20.952], [9.945, 1.58, 21.231], [2.806, 6.948, 18.711], [3.283, -0.172, 20.753], [5.808, 3.328, 20.943], [3.32, 1.57, 22.717], [3.201, 8.473, 14.978], [9.947, 5.08, 21.227], [4.422, 1.535, 18.996], [0.876, 1.577, 22.768], [3.114, 5.499, 13.47], [4.772, 5.43, 15.406], [4.427, -0.396, 17.167], [4.573, 3.353, 17.229], [5.547, 1.574, 17.046], [0.552, 4.977, 17.191], [8.322, 0.714, 14.46], [2.975, 6.621, 15.416], [5.81, 6.826, 20.933], [4.691, 5.076, 21.238], [3.286, 6.816, 20.753], [8.567, 1.583, 22.696], [8.456, 6.885, 18.566], [6.195, 5.071, 12.629], [4.4, 5.147, 19.06], [2.028, 6.825, 22.338], [2.026, 3.325, 22.344], [8.536, 3.33, 20.739], [1.906, 0.232, 16.73], [5.498, 5.215, 17.343], [8.536, -0.166, 20.739], [7.277, -0.17, 22.322], [9.656, 5.18, 19.006], [2.971, -0.196, 18.676], [8.567, 8.58, 22.689], [3.087, 3.303, 18.652], [1.86, 1.543, 19.0], [8.383, -0.187, 18.671], [3.284, 3.317, 20.76], [0.877, 8.577, 22.766], [4.693, 8.576, 21.23], [9.423, 0.345, 16.871], [2.029, -0.174, 22.34], [1.901, 8.682, 18.878], [0.564, 6.83, 20.944], [8.39, 3.218, 18.621], [6.128, 8.58, 22.752], [8.568, 5.084, 22.691], [1.692, 6.724, 16.969], [8.538, 6.828, 20.737], [7.082, 8.776, 18.964], [7.115, 4.652, 18.359], [5.806, -0.17, 20.937], [0.579, 1.612, 17.454], [5.695, 8.542, 17.605], [6.792, 6.879, 17.328], [9.777, 10.253, 12.176], [6.835, 2.625, 15.946], [3.726, 1.86, 13.766], [7.513, 6.783, 14.626], [9.752, 5.234, 13.308], [9.008, 4.129, 14.518], [7.18, 1.548, 18.47], [9.744, 3.248, 17.156], [4.787, 4.738, 13.736], [2.309, 2.931, 13.928], [3.237, -0.326, 15.53], [7.968, 2.702, 14.545], [8.199, 0.555, 12.515], [7.123, 6.639, 12.867], [7.794, 2.412, 12.638], [1.413, 5.068, 15.195], [7.02, 10.078, 16.626], [1.739, -0.12, 11.003], [6.347, 3.285, 11.94]]}, "run_times": ["melt and quench of 2 cells with the learned potential PET-MAD, 64 runs (164 atoms): 2,658 to 6,344 s each on 4 vCPUs (AMD EPYC, Intel Xeon).", "r²SCAN relaxation, 128 runs (164 atoms): 89 to 1,094 s each on 16 vCPUs (AMD EPYC, Intel Xeon).", "HSE06 single point, 4 runs (164 atoms): 358 to 728 s each on 16 vCPUs (AMD EPYC, Intel Xeon)."]}